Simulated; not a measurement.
{"formula": "FeAs2", "space_group": "Pnnm", "property": "surface energy and band edges", "of": {"face": "(1 1 0)", "termination": "As, with As at 1.08 Å and 2 Fe at 1.81 Å beneath it as cut"}, "method": {"name": "r²SCAN on a slab, with HSE06 for the band edges that are marked so", "program": "dft", "known_error": "In our tests on ten faces, ionisation energies were on average 0.4 eV off in HSE06 and 0.8 in r²SCAN, and up to 1.1 and 1.7 too low (MgO), and seven faces' affinities 0.3 and 0.4 eV off on average, and up to 0.9 and 1.2; the surface energy is untested."}, "notes": ["The slab has no spin, so any moment that Fe would take up at the face is left out.", "The band edges given are the crystal's own.", "Broken As–As bonds may be left dangling, and a face that rebonds can have a far lower energy and other band edges.", "The surface stress is rough: in our test on one face of a metal, it went from 0.8 to 1.9 N/m with the mesh and the thickness.", "The cut breaks 8.8 As–As (2.49 Å) and 8.8 Fe–As (2.36 Å) bonds per nm², for the two new faces together.", "The slab is bare and stoichiometric. A learned potential (PET-OMat) chose its cut and starting positions, from which r²SCAN relaxed it, with its middle held. A reconstruction may have been missed."], "caution": "Some of these results are doubtful; see the notes after them.", "values": {"surface_energy_J_per_m2": 1.65, "ionisation_energy_eV": 5.17, "electron_affinity_eV": 4.66, "ionisation_energy_hse06_eV": 5.82, "electron_affinity_hse06_eV": 4.52, "work_function_eV": 4.58, "gap_at_face_eV": 0.0, "tensile_surface_stress_averaged_over_directions_N_per_m": 2.0, "outer_atoms_move_out_from_slab_middle_A": {"As": -0.4}}, "structure": {"cell": {"a": 5.25, "b": 5.966, "c": 2.873}, "sites": [["Fe", "2a", 0, 0, 0], ["As", "4g", 0.1787, 0.363, 0]], "relaxed_in": "r²SCAN", "starting_structure": "a measured one from the Crystallography Open Database", "slab": {"atoms": 36, "thickness_A": 23.6, "surface_cell": {"a": 2.87, "b": 7.95, "gamma": 90.0}}}, "ground_state": {"method": "r²SCAN", "program": "dft", "energy_above_hull_meV_per_atom": 0, "magnetic_order": "none"}, "notes_on_the_results": {"notes": ["The face has states of its own at the Fermi level. Moments or a larger reconstruction could open a gap and lower the energy.", "The band edges in HSE06 rest on its gap for the crystal, of 1.31 eV. If this gap lies between the filled and the empty d levels of Fe, HSE06 may overstate it, since in pyrite it sets such levels over 1 eV farther apart than GW does (Zhang and Jiang, 2021, Front. Chem. 9, 747972).", "HSE06 was run on a mesh that is coarse for a slab with no gap, so its band edges are less sure.", "The remaining notes are on the crystal's structure and ground state.", "At its size, the gap in r²SCAN is typically 20 to 40% too narrow, by our tests, and can be under half the real one."]}, "run_times": {"this_property": ["The learned potential PET-OMat, first guess at the structure, which DFT may not use (6 atoms): 18 s on 4 vCPUs (AMD EPYC).", "The learned potential PET-OMat, screening and relaxations of candidate slabs, 3 runs (at most 128 atoms): from 25 s (1 face) to 4.7 min (14 faces) on 16 vCPUs (Intel Xeon), summing to 5.6 min.", "r²SCAN relaxation in a fixed cell, 6 runs (cell with vacuum): from 26 s (30 atoms, 49 k-points, 3 steps) to 55 s (36 atoms, 65 k-points, 6 steps) on 16 vCPUs, summing to 4.0 min.", "r²SCAN relaxation in a fixed cell, 2 runs (cell with vacuum, 5 steps): 37 s (24 atoms, 24 k-points) and 67 s (18 atoms, 40 k-points) on 4 vCPUs (Intel Xeon 6975P-C).", "r²SCAN single point (30 atoms, 100 k-points, cell with vacuum): 4 s on one H100 GPU.", "r²SCAN single point, 8 runs: from 8 s (6 atoms, 360 k-points) to 1.9 min (24 atoms, 60 k-points, cell with vacuum) on 4 vCPUs, summing to 5.4 min.", "r²SCAN single point, 3 runs (cell with vacuum): from 23 s (24 atoms, 133 k-points) to 75 s (36 atoms, 133 k-points) on 16 vCPUs (AMD EPYC), summing to 2.8 min.", "HSE06 single point with band energies (6 atoms, 250 k-points, bands at 5 k-points): 30 s on 16 vCPUs (AMD EPYC).", "r²SCAN single point with band energies, 2 runs (6 atoms, 250 k-points, bands at 1 k-point): 11 s each on 4 vCPUs (AMD EPYC).", "r²SCAN single point with band energies (24 atoms, 60 k-points, bands at 43 k-points, cell with vacuum): 67 s on 16 vCPUs (AMD EPYC).", "HSE06 single point, 3 runs (cell with vacuum): from 6.3 min (18 atoms, 24 k-points) to 47 min (30 atoms, 16 k-points) on 16 vCPUs (AMD EPYC), summing to 61 min.", "Together these used 21 vCPU-hours and 4 s of an H100.", "These runs were for 3 cuts of its faces together."]}}